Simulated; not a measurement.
{"formula": "C6H5N2NaO6", "space_group": "C2", "property": "one free layer's structure and bands, and the energy to peel it off the crystal", "method": {"name": "r²SCAN+rVV10", "program": "dft", "known_error": "In our tests its exfoliation energies lay within the wide scatter of measurements for three crystals and 35% under the one measurement for a fourth, the gaps of 11 monolayers were on average a fifth narrower than tunnelling spectra give on a substrate (which itself narrows them), and the ionisation energies of three dichalcogenides were within 0.15 eV of the usual values on a substrate, so that with the narrow gaps their affinities came out 0.4 to 0.6 eV too large, while wide-gap BN's ionisation energy was 1.5 eV too small."}, "notes": ["The layers touch through hydrogen atoms and may be held by hydrogen bonds, which hold none of the crystals in our tests.", "A layer's two faces differ, and the crystal's layers all point one way, so the free layer's energy includes that of the field across it, which the crystal lacks.", "Here k is in the reciprocal vectors of the layer's cell.", "The layer is polar, so its ionisation energies and affinities are for its lower face and then its upper one, by the heights in its structure.", "The layer's values leave out spin–orbit coupling.", "The shortest contact between the crystal's layers is O–H.", "The layer was relaxed with about 14 Å of vacuum between its images, keeping its symmetry, and wasn't tested for distortions or unstable vibrations. Its cell is converged to about 0.3% by its stress, with any steps made between relaxations in fixed cells.", "The space group and the ground state are the bulk crystal's, as are the sizes of the errors in the later notes, though their warnings about the method hold for the layer too.", "The remaining notes are on the crystal's structure and ground state.", "The gap in r²SCAN+rVV10 is typically 20 to 30% too narrow, by our tests."], "caution": "Some of these results are doubtful; see the notes after them.", "structure": {"free_layer": {"layer_group_in_its_standard_setting": "p112", "cell": {"a": 3.528, "b": 19.91, "gamma": 97.74}, "columns": ["element", "x", "y", "height_Å"], "atoms": [["Na", 0.0, 0.5, -0.417], ["Na", 0.0, 0.0, 0.063], ["C", 0.3407, 0.7541, -0.427], ["C", 0.6593, 0.2459, -0.427], ["C", 0.4557, 0.8228, -0.413], ["C", 0.5443, 0.1772, -0.413], ["C", 0.1607, 0.7226, 0.691], ["C", 0.8393, 0.2774, 0.691], ["C", 0.3812, 0.8653, 0.717], ["C", 0.6188, 0.1347, 0.717], ["C", 0.1953, 0.8286, 1.839], ["C", 0.8046, 0.1714, 1.839], ["C", 0.092, 0.7604, 1.84], ["C", 0.9081, 0.2396, 1.84], ["O", 0.3616, 0.1833, -2.613], ["O", 0.6384, 0.8167, -2.613], ["O", 0.5, 0.5, -2.113], ["O", 0.1599, 0.0917, -1.522], ["O", 0.8401, 0.9083, -1.522], ["O", 0.0866, 0.619, -0.361], ["O", 0.9134, 0.381, -0.361], ["O", 0.4568, 0.9283, 0.755], ["O", 0.5432, 0.0717, 0.755], ["O", 0.5, 0.5, 1.032], ["O", 0.1307, 0.3741, 1.671], ["O", 0.8693, 0.6259, 1.671], ["N", 0.3454, 0.1486, -1.6], ["N", 0.6546, 0.8514, -1.6], ["N", 0.0347, 0.6526, 0.664], ["N", 0.9653, 0.3474, 0.664], ["H", 0.4659, 0.461, -2.691], ["H", 0.5341, 0.539, -2.691], ["H", 0.3925, 0.7251, -1.305], ["H", 0.6075, 0.2749, -1.305], ["H", 0.4016, 0.4612, 1.578], ["H", 0.5984, 0.5388, 1.578], ["H", 0.0486, 0.2656, 2.69], ["H", 0.9514, 0.7344, 2.69], ["H", 0.1388, 0.8593, 2.691], ["H", 0.8612, 0.1407, 2.691]], "relaxed_in": "r²SCAN+rVV10"}, "bulk_crystal": {"cell": {"a": 19.81, "b": 11.339, "c": 3.466, "beta": 94.36}, "sites": [["Na", "2a", 0, -0.0006, 0], ["Na", "2a", 0, 0.4106, 0], ["C", "4c", 0.137, 0.011, 0.6155], ["C", "4c", 0.1598, 0.8918, 0.5487], ["C", "4c", 0.1883, 0.087, 0.7947], ["C", "4c", 0.2265, 0.8572, 0.6204], ["C", "4c", 0.2264, 0.4386, 0.2339], ["C", "4c", 0.2458, 0.5533, 0.1346], ["O", "2b", 0, 0.2633, 0.5], ["O", "2b", 0, 0.554, 0.5], ["O", "4c", 0.0604, 0.8281, 0.2259], ["O", "4c", 0.0769, 0.0466, 0.5423], ["O", "4c", 0.1174, 0.4711, 0.9909], ["O", "4c", 0.1251, 0.6988, 0.5263], ["O", "4c", 0.1395, 0.3082, 0.3037], ["N", "4c", 0.1123, 0.8015, 0.4244], ["N", "4c", 0.1572, 0.404, 0.1733], ["H", "4c", 0.0391, 0.6057, 0.5028], ["H", "4c", 0.0388, 0.2107, 0.5058], ["H", "4c", 0.1717, 0.1743, 0.8698], ["H", "4c", 0.2076, 0.6124, 0.0043], ["H", "4c", 0.2415, 0.7676, 0.5604]], "relaxed_in": "r²SCAN+rVV10", "starting_structure": "a measured one from the Crystallography Open Database"}}, "values": {"exfoliation_energy_meV_per_Å2": null, "exfoliation_energy_without_relaxing_the_layer_meV_per_Å2": 32.8, "layer_band_gap_eV": null, "layer_spacing_in_the_crystal_Å": 5.67, "shortest_contact_between_layers_Å": 2.0}, "ground_state": {"method": "r²SCAN+rVV10", "program": "dft", "energy_above_hull_meV_per_atom": 485, "magnetic_order": "none"}, "notes_on_the_results": {"notes": ["As the free layer relaxes it breaks or forms bonds (Na–O goes from 2.43 to 3.34 Å), so it's no longer the crystal's layer. So the relaxed layer's figures are unreliable, and none is given as a value. Its structure is given as its runs left it.", "The layer changes its shape when it's freed, with atoms moving by up to 1.4 Å.", "In the search for a better stacking of the layers, at least one stacking formed or broke a bond as its atoms relaxed, and is counted as it was before that.", "Where the edges lie is less sure than the gap, since other valleys may come close.", "The layer's gap in HSE06 isn't given, since that is set up only for a layer with a gap of its own whose two faces' vacuum levels differ by under 0.5 eV."]}, "run_times": {"this_property": ["r²SCAN+rVV10 single point, 9 runs (40 atoms): from 16 s (14 k-points, cell with vacuum) to 23 s (70 k-points) on 16 vCPUs (AMD EPYC), summing to 2.9 min.", "r²SCAN+rVV10 relaxation in a fixed cell, 8 runs (40 atoms): from 24 s (14 k-points, cell with vacuum, 6 steps) to 2.0 min (70 k-points, 22 steps) on 16 vCPUs (AMD EPYC), summing to 7.7 min.", "r²SCAN+rVV10 single point with band energies, 2 runs (40 atoms, 14 k-points, cell with vacuum): 44 s (bands at 34 k-points) and 52 s (bands at 38 k-points) on 16 vCPUs (AMD EPYC).", "Together these used 3.2 vCPU-hours."]}}